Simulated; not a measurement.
{"material": "amorphous SiO₂/largely crystalline HfO₂ with an oxide layer of Bi, at 3.6×10¹⁴ cations/cm²", "family": "thinner and thicker dipole layers between amorphous silica and largely crystalline hafnia", "design": {"dopant": "Bi", "codopant": null, "share": 50, "cations": 4}, "added_cations_1e14_per_cm2": {"Bi": 3.63}, "method": "Learned potentials made this structure. NEP89 quenched the two films, and PET-MAD relaxed them, and then, with every mass set to 25 u, melted the middle of the stack at 5000 K, held it at 3200 K for 4.5 ps, cooled it to 1400 K in 9 ps and then to 100 K, and relaxed it. r²SCAN at 500 eV (PAW, Γ point, dipole correction) then relaxed it for up to 12 steps, towards 0.12 eV/Å. Atoms tagged 0 stayed where the potentials put them, and those tagged 2 moved as one body. The undoped stacks' and crystalline oxides' values were calculated beforehand in the DFT code, with the same PAW files. A threshold shift is the vacuum step of a blank, which is the same stack with a layer of HfO₂, less this stack's. The blank's layer has as many cations as this one. What HSE06 adds to the blank is taken from a blank with eight. No cell was tested for whether bonds still join the silica to the hafnia.", "check_against_measurements": "At this dose the method failed its check. With La, Al and Y, mean shifts from the blank were 0.165 V off, where predicting no shift gives 0.166, though the three came out in the measured order. From the stack with no layer, which wasn't the check's zero, they were 0.05 V off. The measured values were interpolated or scaled from other doses, and the other elements and quantities are unchecked at this one. No measured shift was compared for Bi.", "limits": "There is no silicon channel, gate metal or fixed charge, and the layer was put at the interface by hand. The potentials have no explicit long-range electrostatics. PET-MAD's energies favour large dipoles more than r²SCAN's do, so it probably exaggerates differences between layers. The slab's free faces can set its gap. The melt's height is fixed by an assumed volume for each oxide, which the added thickness mostly repeats.", "note": "This is one small glass. Its step scatters from glass to glass by 0.6 to 1.2 V, depending on the layer, so only the mean of many is a prediction. A state's shares are as the DFT code divides it among the atoms, and another division would give other shares.", "zero_of_the_shifts": "The blank only adds HfO₂ to HfO₂, which should shift nothing, yet its vacuum step lies 0.21 ± 0.05 V from that of the stack with no layer, for an unknown cause. So the zero of these shifts is unsure by about that much, and those from the blank were mostly more negative than the measured ones.", "threshold_shift_of_all_cells_V": {"mean": -0.483, "standard_error": 0.069, "cells": 128, "mean_from_the_stack_with_no_layer": -0.269}, "r2SCAN": {"vacuum_step_hafnia_less_silica_eV": -0.611, "slab_gap_eV": 3.363, "highest_filled_state_shares": {"Si": 0.0, "O": 0.94, "Hf": 0.06, "Bi": 0.0}, "lowest_empty_state_shares": {"Si": 0.03, "O": 0.45, "Hf": 0.03, "Bi": 0.49}, "threshold_shift_V": -0.727, "largest_force_left_eV_per_angstrom": 0.112, "dopants": {"Bi": {"effective_coordination_number": 3.1, "oxygen_bond_angstrom": 2.135, "share_of_its_oxygens_on_Si": 0.6, "share_of_its_oxygens_on_Hf": 0.5}}, "Si_O_Si_bridges": 40, "oxygens_on_one_Si": 16, "O_O_bonds": 0}, "structure_from_the_learned_potentials": {"cell_angstrom": [10.5, 10.5, 28.0], "elements": "Si O O O O Si Si O O O Si O Si O O Si Si O Si Si O O O O O O O Si O O Si O O O O O O O Si O Si Si O O Si O Si O O O O Si O O O O Si O O O Si O O Si O O Si O O Si Si Si O O O O Hf O O Hf Hf O O O O O Hf O O O O O Hf O O O Hf O O O O O O Hf O O Hf Hf Hf O O O O O Hf O O Hf Hf Hf O O Hf O O Hf O O O O Hf Hf O O Hf O Hf O Hf Hf O Hf Hf O O Bi O O O Bi Bi O Bi O", "tags": "1111101001001000110101010100110100111100100110101001001000011110010110111121112112111211121211222122111121221212211111122222212121221122221222221111111111", "positions_angstrom": [[5.783, 1.567, 11.696], [8.675, 3.365, 10.662], [2.954, 8.928, 10.938], [7.175, 5.323, 19.258], [8.078, 4.815, 12.939], [1.683, 9.349, 5.792], [9.11, 7.001, 9.447], [3.358, 4.165, 8.387], [4.925, 0.256, 5.549], [8.726, 8.496, 10.003], [9.61, 0.079, 5.976], [5.833, 0.377, 8.016], [3.076, 2.033, 11.288], [0.012, 7.313, 8.668], [5.95, 8.423, 5.22], [5.747, 9.278, 8.286], [8.124, 2.018, 9.907], [2.324, 0.7, 11.854], [7.364, 8.308, 6.064], [8.96, 4.676, 11.59], [2.105, 6.207, 7.635], [5.71, 5.973, 16.977], [8.967, 1.576, 5.798], [0.368, 5.318, 16.175], [4.511, 8.769, 7.34], [5.45, 8.811, 9.757], [7.072, 8.589, 7.647], [4.584, 9.181, 5.746], [8.901, 0.653, 10.44], [0.856, 7.391, 14.287], [1.116, 0.447, 8.097], [8.258, 4.803, 16.562], [8.209, 4.13, 6.488], [3.106, 8.949, 5.068], [7.977, 0.274, 15.079], [5.617, 5.102, 12.335], [4.458, 2.441, 12.031], [5.074, 0.074, 11.546], [8.014, 2.541, 6.72], [8.266, 6.064, 8.388], [0.948, 3.728, 16.136], [0.682, 6.831, 7.263], [0.907, 7.991, 6.185], [0.277, 9.414, 11.549], [4.574, 9.132, 11.055], [1.533, 2.036, 8.082], [9.196, 9.642, 11.068], [8.243, 2.182, 8.292], [1.369, 5.128, 9.926], [2.145, 10.183, 7.103], [6.48, 2.259, 6.312], [1.693, 9.968, 11.013], [10.131, 0.107, 7.533], [10.202, 5.732, 6.607], [8.436, 9.442, 12.468], [7.892, 6.78, 5.895], [8.597, 5.654, 6.838], [3.987, 2.076, 7.122], [8.492, 9.428, 5.656], [9.026, 6.065, 10.77], [1.384, 4.634, 11.47], [3.704, 6.184, 10.011], [10.453, 4.488, 12.185], [5.31, 1.259, 6.753], [0.48, 10.253, 5.097], [3.484, 1.861, 9.726], [3.064, 2.584, 8.32], [1.295, 10.405, 9.551], [6.609, 6.54, 14.448], [2.675, 5.5, 8.955], [6.603, 5.131, 13.635], [7.242, 10.143, 16.449], [5.051, 8.063, 12.138], [3.828, 5.575, 19.241], [1.986, 9.269, 21.118], [7.29, 0.368, 19.407], [8.933, 4.734, 18.537], [0.465, 0.298, 14.193], [8.984, 9.269, 21.116], [2.074, 5.862, 14.675], [2.068, 5.923, 18.39], [3.736, 8.943, 22.931], [2.001, 3.167, 11.489], [2.269, 5.584, 12.443], [10.323, 10.117, 19.307], [1.981, 1.297, 20.916], [2.176, 2.1, 18.759], [0.284, 5.21, 19.25], [2.937, 6.274, 16.45], [5.485, 4.018, 21.116], [6.521, 8.795, 15.874], [8.986, 4.021, 21.12], [5.606, 6.807, 18.863], [3.827, 10.328, 19.241], [3.734, 1.25, 22.871], [0.234, 6.502, 22.881], [3.736, 10.382, 21.4], [3.881, 6.612, 14.088], [7.235, 6.501, 22.876], [1.986, 4.021, 21.115], [9.224, 6.916, 17.792], [10.302, 2.575, 16.089], [4.509, 8.115, 17.739], [4.835, 7.394, 15.785], [0.238, 3.691, 22.93], [8.549, 9.943, 17.412], [5.484, 7.797, 22.506], [0.234, 10.384, 21.401], [4.157, 6.288, 11.996], [7.234, 3.692, 22.932], [1.795, 3.851, 14.76], [0.234, 8.945, 22.93], [8.982, 1.298, 20.92], [2.163, 0.722, 17.468], [5.372, 0.998, 18.834], [3.323, 9.01, 15.592], [4.207, 2.545, 18.682], [9.139, 1.255, 18.808], [8.944, 8.553, 18.905], [8.984, 7.798, 22.507], [8.986, 6.549, 20.922], [3.736, 6.501, 22.878], [5.484, 2.546, 22.506], [5.482, 1.296, 20.92], [0.234, 1.251, 22.873], [2.695, 9.261, 17.66], [7.233, 8.942, 22.931], [0.187, 2.414, 19.053], [5.482, 6.544, 20.923], [1.8, 7.809, 18.608], [8.985, 2.546, 22.506], [1.984, 7.798, 22.51], [0.832, 9.087, 16.62], [8.089, 2.908, 18.282], [0.235, 5.136, 21.407], [5.486, 9.268, 21.114], [3.736, 5.135, 21.405], [7.236, 1.25, 22.877], [1.412, 9.203, 14.876], [7.235, 5.133, 21.405], [1.984, 6.549, 20.925], [1.985, 2.546, 22.502], [7.236, 10.384, 21.403], [3.735, 3.692, 22.93], [6.24, 3.917, 14.642], [6.275, 3.908, 16.727], [7.075, 8.141, 19.116], [1.907, 3.722, 17.462], [6.815, 1.365, 12.895], [9.07, 6.577, 15.709], [9.54, 1.701, 14.3], [6.548, 1.953, 10.329], [6.712, 9.795, 13.52], [6.13, 0.687, 16.976]]}, "structure_after_r2SCAN": {"cell_angstrom": [10.5, 10.5, 28.0], "elements": "Si O O O O Si Si O O O Si O Si O O Si Si O Si Si O O O O O O O Si O O Si O O O O O O O Si O Si Si O O Si O Si O O O O Si O O O O Si O O O Si O O Si O O Si O O Si Si Si O O O O Hf O O Hf Hf O O O O O Hf O O O O O Hf O O O Hf O O O O O O Hf O O Hf Hf Hf O O O O O Hf O O Hf Hf Hf O O Hf O O Hf O O O O Hf Hf O O Hf O Hf O Hf Hf O Hf Hf O O Bi O O O Bi Bi O Bi O", "tags": "1111101001001000110101010100110100111100100110101001001000011110010110111121112112111211121211222122111121221212211111122222212121221122221222221111111111", "positions_angstrom": [[5.791, 1.463, 11.772], [8.749, 3.307, 10.637], [2.958, 8.864, 10.951], [7.484, 4.803, 19.314], [8.151, 4.718, 12.909], [1.683, 9.349, 5.792], [9.121, 6.965, 9.458], [3.358, 4.165, 8.387], [4.925, 0.256, 5.549], [8.682, 8.438, 10.013], [9.61, 0.079, 5.976], [5.833, 0.377, 8.016], [3.098, 1.956, 11.24], [0.012, 7.313, 8.668], [5.95, 8.423, 5.22], [5.747, 9.278, 8.286], [8.155, 1.972, 9.908], [2.32, 0.65, 11.821], [7.364, 8.308, 6.064], [9.033, 4.607, 11.574], [2.105, 6.207, 7.635], [5.998, 5.544, 16.997], [8.967, 1.576, 5.798], [0.601, 4.821, 16.091], [4.511, 8.769, 7.34], [5.453, 8.788, 9.749], [7.072, 8.589, 7.647], [4.584, 9.181, 5.746], [8.961, 0.606, 10.369], [0.996, 6.972, 14.471], [1.116, 0.447, 8.097], [8.54, 4.26, 16.674], [8.209, 4.13, 6.488], [3.106, 8.949, 5.068], [8.142, -0.051, 15.139], [5.684, 4.91, 12.307], [4.455, 2.354, 12.028], [5.074, -0.019, 11.586], [8.014, 2.541, 6.72], [8.266, 6.064, 8.388], [1.242, 3.261, 16.092], [0.682, 6.831, 7.263], [0.907, 7.991, 6.185], [0.272, 9.338, 11.479], [4.582, 9.046, 11.066], [1.533, 2.036, 8.082], [9.198, 9.605, 11.03], [8.243, 2.182, 8.292], [1.371, 5.141, 9.922], [2.145, 10.183, 7.103], [6.48, 2.259, 6.312], [1.7, 9.905, 10.996], [10.131, 0.107, 7.533], [10.202, 5.732, 6.607], [8.451, 9.497, 12.444], [7.892, 6.78, 5.895], [8.597, 5.654, 6.838], [3.987, 2.076, 7.122], [8.492, 9.428, 5.656], [9.086, 6.004, 10.758], [1.435, 4.56, 11.433], [3.726, 6.146, 10.019], [10.523, 4.438, 12.177], [5.31, 1.259, 6.753], [0.48, 10.253, 5.097], [3.535, 1.809, 9.682], [3.064, 2.584, 8.32], [1.341, 10.367, 9.528], [6.6, 6.301, 14.452], [2.675, 5.5, 8.955], [6.675, 4.925, 13.612], [7.442, 9.754, 16.513], [5.076, 7.958, 12.122], [4.075, 5.125, 19.29], [2.236, 8.818, 21.173], [7.491, -0.137, 19.463], [9.231, 4.013, 18.649], [0.735, -0.198, 14.209], [9.235, 8.818, 21.172], [2.294, 5.471, 14.704], [2.322, 5.494, 18.448], [3.986, 8.491, 22.986], [1.99, 3.076, 11.333], [2.394, 5.383, 12.44], [10.559, 9.698, 19.36], [2.232, 0.845, 20.972], [2.295, 1.788, 18.884], [0.558, 4.771, 19.306], [3.168, 5.841, 16.472], [5.735, 3.566, 21.172], [6.685, 8.456, 15.909], [9.236, 3.57, 21.175], [5.891, 6.315, 18.909], [4.179, 9.855, 19.296], [3.985, 0.799, 22.926], [0.484, 6.051, 22.937], [3.987, 9.93, 21.455], [3.981, 6.423, 14.082], [7.486, 6.05, 22.931], [2.237, 3.569, 21.17], [9.584, 6.477, 17.814], [10.615, 2.096, 16.006], [4.774, 7.632, 17.827], [5.065, 7.018, 15.834], [0.488, 3.24, 22.985], [8.754, 9.498, 17.456], [5.735, 7.345, 22.562], [0.484, 9.932, 21.456], [4.257, 6.15, 12.012], [7.484, 3.24, 22.987], [2.161, 3.43, 14.765], [0.485, 8.493, 22.985], [9.233, 0.846, 20.975], [2.339, 0.327, 17.72], [5.598, 0.66, 18.907], [3.578, 8.665, 15.741], [4.304, 2.128, 18.855], [9.283, 0.742, 18.866], [9.231, 8.055, 18.956], [9.235, 7.346, 22.563], [9.237, 6.097, 20.978], [3.987, 6.049, 22.934], [5.735, 2.094, 22.561], [5.733, 0.845, 20.976], [0.485, 0.799, 22.928], [2.972, 8.866, 17.798], [7.484, 8.491, 22.986], [0.182, 2.175, 18.999], [5.733, 6.093, 20.978], [2.066, 7.379, 18.663], [9.236, 2.094, 22.561], [2.234, 7.347, 22.566], [1.084, 8.735, 16.741], [8.128, 2.322, 18.346], [0.486, 4.684, 21.463], [5.736, 8.816, 21.17], [3.986, 4.683, 21.461], [7.486, 0.798, 22.933], [1.674, 8.763, 15.011], [7.486, 4.681, 21.46], [2.234, 6.097, 20.981], [2.236, 2.094, 22.558], [7.487, 9.932, 21.459], [3.985, 3.24, 22.986], [6.419, 3.672, 14.598], [6.514, 3.497, 16.682], [7.378, 7.623, 19.156], [2.108, 3.306, 17.476], [6.751, 1.246, 13.03], [9.339, 6.059, 15.797], [9.81, 1.204, 14.267], [6.614, 1.86, 10.433], [6.746, 9.673, 13.591], [6.334, 0.303, 17.049]]}, "run_times": ["melt and quench of 2 cells with the learned potential PET-MAD, 64 runs (154 atoms): 1,754 to 5,091 s each on 4 vCPUs (AMD EPYC, Intel Xeon).", "r²SCAN relaxation, 128 runs (154 atoms): 95 to 1,143 s each on 16 vCPUs (AMD EPYC, Intel Xeon).", "HSE06 single point, 4 runs (154 atoms): 344 to 1,081 s each on 16 vCPUs (AMD EPYC, Intel Xeon)."]}